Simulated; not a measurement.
{"formula": "CsAuBr3", "space_group": "I4/mmm", "property": "relaxed structure and ground state", "method": {"name": "r²SCAN", "program": "VASP 6.6.1", "in_general": "The crystal is relaxed with density functional theory in VASP, a plane-wave PAW code, using r²SCAN, a meta-GGA functional, with spin. DFT starts from a learned potential's guess (PET-MAD or PET-OMat) where that lies near the starting structure, and from the starting structure too where the guess goes far. A few collinear magnetic orders are tried wherever a moment survives, and the relaxation keeps the starting symmetry unless such an order lowers it. All this is at 0 K, for perfectly ordered crystals, without zero-point energy, spin–orbit coupling, a Hubbard U or long-range dispersion forces. VASP gives the energies, forces and stresses, and our own optimiser moves the atoms and the cell, with the stress corrected for the finite cutoff."}, "structure": {"cell": {"a": 7.793, "c": 11.496}, "sites": [["Cs", "4d", 0, 0.5, 0.25], ["Au", "2a", 0, 0, 0], ["Au", "2b", 0, 0, 0.5], ["Br", "4e", 0, 0, 0.2125], ["Br", "8h", 0.2742, 0.2742, 0]], "relaxed_in": "r²SCAN", "starting_structure": "a calculated one from the Materials Project", "before_relaxation": {"space_group": "I4/mmm", "cell": {"a": 7.81, "c": 11.461}, "sites": [["Cs", "4d", 0, 0.5, 0.25], ["Au", "2a", 0, 0, 0], ["Au", "2b", 0, 0, 0.5], ["Br", "4e", 0, 0, 0.2131], ["Br", "8h", 0.2746, 0.2746, 0]]}}, "values": {"volume_Å3_per_atom": 34.91, "density_g_per_cm3": 5.42, "formation_energy_eV_per_atom": -1.047, "cohesive_energy_eV_per_atom": 2.65, "band_gap_eV": 0.67, "least_direct_gap_eV": 0.7, "magnetic_order": "none"}, "notes_on_the_results": {"notes": ["Relaxed CsAuBr₃: space group I4/mmm, 10 atoms in the primitive cell, 34.91 Å³ per atom, 5.42 g/cm³", "Neighbours: Cs has 12 Br (4 at 3.92 and 8 at 3.99 Å) [CsBr₁₂ cuboctahedron]. Au1 has 6 Br (2 at 2.44 and 4 at 3.02 Å, the nearest two 180° apart). Au2 has 6 Br (4 at 2.49 and 2 at 3.30 Å) [AuBr₄ square]. Br1 has 2 Au at 2.44 and 3.30 Å (180° apart) and 4 Cs at 3.92 Å. Br2 has 2 Au at 2.49 and 3.02 Å (180° apart) and 4 Cs at 3.99 Å.", "Formation energy: −1.047 eV per atom, from bcc Cs (space group Im-3m), fcc Au (space group Fm-3m) and solid Br₂ (space group Cmce).", "Magnetism: no moments survive from a start with parallel spins.", "Band gap (r²SCAN): 0.67 eV, indirect, from a point near k = (0.42, 0, 0.02) to a point near k = (0.49, 0, 0.08). At their nearest, the two edges' k-points lie 0.07 Å⁻¹ apart. The least direct gap is 0.70 eV, at a point near k = (0.46, 0, 0.03). Here k is in the reciprocal axes of the conventional cell."]}, "run_times": {"this_calculation": ["VASP, r²SCAN single point, 2 runs (10 atoms): 2.4 min (75 k-points) and 2.8 min (16 k-points, spin-polarised, light settings) on 4 vCPUs (Intel Xeon).", "The learned potential PET-OMat, finite-difference Hessian to precondition DFT's relaxation (10 atoms): 12 s on 4 vCPUs (Intel Xeon).", "VASP, r²SCAN relaxation (10 atoms, 3×3×3 k-mesh, 3 steps): 4.0 min on 4 vCPUs (Intel Xeon).", "VASP, r²SCAN single point with band energies (10 atoms, 75 k-points, bands at 137 k-points): 7.2 min on 16 vCPUs (AMD EPYC).", "Together these used 2.5 vCPU-hours."]}}